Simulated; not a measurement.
{"material": "A monolayer of AgScP₂S₆, of CuInP₂S₆'s type", "series": ["Monolayers of CuInP₂S₆'s type, with Ag, X and S: the element X changes", "Monolayers of CuInP₂S₆'s type, with Ag, Sc and X: the element X changes"], "method": "Plane-wave PAW DFT in VASP, with static nuclei and a dipole correction, for a free-standing layer. It's relaxed in r²SCAN+rVV10 at 500 eV and 6×6 k-points, and everything is relaxed again in each of r²SCAN, PBEsol and LDA. The polar form's lattice is relaxed. HSE06 gives single points on the r²SCAN+rVV10 structures, at 350 eV and 3×3 k-points. Levels are generalised Kohn–Sham ones, on the mesh and the lines of symmetry, or for HSE06 on its mesh and at the main method's edges and valleys. Spin–orbit coupling is left out unless it's named, and starts with spin were tried in r²SCAN+rVV10. The layer's type of structure is assumed, and it may never have been made in that form. The polar form is tested by shaking it and relaxing it again without symmetry, in one cell. A reversal is the same in every cell, on the polar form's lattice. Its path is a climbing-image elastic band without symmetry, by way of the lowest of several forms that lie midway between the polarities. Any other of those that lies under that band's top gets a band too, and the lowest top, to within 1%, is the barrier. It's tested for a lower way beside it, by its curvatures or, if it's a midway form, by a shake. HSE06's barrier is only the highest of its energies at the summits and wells of r²SCAN+rVV10's path, and not its own saddle's. Real layers switch by nuclei and moving walls, so the barrier gives no coercive field or Curie temperature. The FFT grids are set by hand, so that compared runs share them, and VASP warns wherever one is under its accurate size.", "definitions": "The cell is hexagonal, with 10 atoms. The polar shift is the height of the mobile ion (Cu or Ag) over the middle of the chalcogens' two planes. The potential's step is the electrostatic potential in the vacuum above less that below, and so is positive where the dipole points up. An electron's vacuum level is that much higher below than above. The polarisation is the dipole per area, which is ε₀ times the step.", "known_errors": ["Against measurements, r²SCAN+rVV10's mean absolute error, as a share of their mean, is 0.4% for lattice constants (16 values; 8% in changes between like cases, with 15 of 16 the right way; mark met); 21% for polar displacements in the types of NbOI₂ and CuInP₂S₆ (8 values, mostly too low; 33% in changes between like cases, with 5 of 5 the right way; mark missed); 5% for the metals' pairing in NbOI₂'s type (3 values, mostly too high; 16% in changes between like cases, with 3 of 3 the right way; mark met); and it's right on whether one cell is polar, antipolar or centred for 17 of 17 compounds (mark met). The marks are our own, and were set beforehand. Nearly all those measurements are of bulk crystals, and some at room temperature. They don't include the lattices of SnS, SnSe, GeS or GeSe, on which the methods differ far more.", "Polarisations and barriers weren't checked against measurements. In an early sample of these monolayers, r²SCAN+rVV10's barriers differ from the RPA's by 4.6% (4 cases, mostly above, and 8% at worst). A barrier depends steeply on the lattice. Repeats with other shakes and four times the search found no lower form, and moved the relaxed barriers by up to 0.2 meV a cell in SnS, GeSe and In₂Se₃, and 2.5 meV (0.9%) in CuInP₂S₆.", "In an early sample, Quantum ESPRESSO differs from VASP by 0.1% (2 cases, mostly below, and 0.8% at worst) in the polarisation, and 3.0% (2 cases, and 47% at worst) in the barrier. Each such percentage is the sum of the differences' sizes over the sum of the values'. A later case can differ by more than the sample's worst.", "Band edges and gaps weren't checked against measurements. These methods' gaps, HSE06's included, are usually under a free layer's quasiparticle gap."], "verdict": {"r²SCAN+rVV10": "It has no polar well of 0.1 meV a cell or more.", "r²SCAN": "It has no polar well of 0.1 meV a cell or more.", "PBEsol": "It has no polar well of 0.1 meV a cell or more.", "LDA": "It has no polar well of 0.1 meV a cell or more.", "methods_agree_on_whether_it_has_a_stable_polar_form": "yes"}, "form_relaxed_from_a_polar_start": {"r²SCAN+rVV10": {"lattice_A": [6.16], "thickness_A": 3.34, "polar_shift_A": 0.003}, "r²SCAN": {"lattice_A": [6.193], "thickness_A": 3.33, "polar_shift_A": -0.001}, "PBEsol": {"lattice_A": [6.103], "thickness_A": 3.34, "polar_shift_A": -0.002}, "LDA": {"lattice_A": [6.036], "thickness_A": 3.32, "polar_shift_A": 0.001}, "r²SCAN+rVV10_bonds_A": ["Ag: 3 S at 2.78, 3 S at 2.79", "Sc: 3 S at 2.60, 3 S at 2.61"], "potential's_step_V": {"r²SCAN+rVV10": 0.001, "r²SCAN": 0.0, "PBEsol": 0.0, "LDA": 0.001, "HSE06": 0.001}, "gap_eV": {"r²SCAN+rVV10": 2.251, "r²SCAN": 2.288, "PBEsol": 1.881, "PBEsol with spin–orbit coupling": 1.873, "LDA": 1.783, "HSE06": 3.062}, "valence_and_conduction_edges_against_the_vacuum_above_eV": {"r²SCAN+rVV10": [-6.386, -4.136], "r²SCAN": [-6.416, -4.128], "PBEsol": [-6.065, -4.183], "PBEsol with spin–orbit coupling": [-6.059, -4.186], "LDA": [-6.174, -4.391], "HSE06": [-6.852, -3.79]}, "their_places": {"r²SCAN+rVV10": ["M", "K"], "PBEsol with spin–orbit coupling": ["M", "K"], "HSE06": ["K", "K"]}}, "other_forms'_energies_on_that_lattice_meV_per_cell": {"with no polar shift": {"r²SCAN+rVV10": -0.01, "r²SCAN": 0.07, "PBEsol": 0.0, "LDA": 0.0}}, "other_forms'_energies_on_their_own_lattices_meV_per_cell": {"with no polar shift": {"r²SCAN+rVV10": -0.01, "r²SCAN": 0.07, "PBEsol": 0.0, "LDA": 0.0}}, "other_forms_in_larger_cells": {"search": "The learned potential PET-MAD relaxed 96 shaken starts in cells of 1×1, 2×1 and 1×2, on the polar form's lattice. It found no other form lower than 10 meV an atom above the polar one."}, "r²SCAN+rVV10_structure_relaxed_from_a_polar_start": {"cell_A": [[5.3346, -3.0799, 0.0], [5.3346, 3.0799, 0.0], [0.0, 0.0, 18.0]], "fractional_positions": {"Ag": "0.3333 0.3333 0.5002", "Sc": "0.6667 0.6667 0.5000", "P": "0.0000 0.0000 0.5614; 0.0000 0.0000 0.4386", "S": "0.9747 0.3280 0.5929; 0.6974 0.3280 0.4072; 0.6973 0.9747 0.5929; 0.9746 0.6974 0.4072; 0.3280 0.6973 0.5929; 0.3280 0.9746 0.4072"}}, "run_times": ["r²SCAN+rVV10 relaxation in VASP, 3 runs (10 atoms): 271 to 1,853 s each on 16 vCPUs (AMD EPYC, Intel Xeon).", "r²SCAN+rVV10 single point and bands in VASP (10 atoms): 271 s on 32 vCPUs (AMD EPYC).", "r²SCAN+rVV10 relaxation in VASP, 2 runs (10 atoms): 166 to 206 s each on 8 vCPUs (Intel Xeon).", "r²SCAN+rVV10 relaxation in VASP (10 atoms): 965 s on 32 vCPUs (Intel Xeon).", "r²SCAN relaxation in VASP (10 atoms): 1,211 s on 16 vCPUs (Intel Xeon).", "r²SCAN single point and bands in VASP (10 atoms): 140 s on 32 vCPUs (AMD EPYC).", "r²SCAN relaxation in VASP, 2 runs (10 atoms): 110 to 143 s each on 8 vCPUs (Intel Xeon).", "r²SCAN relaxation in VASP (10 atoms): 1,061 s on 32 vCPUs (AMD EPYC).", "PBEsol relaxation in VASP, 3 runs (10 atoms): 63 to 1,273 s each on 8 vCPUs (AMD EPYC, Intel Xeon).", "PBEsol single point and bands in VASP (10 atoms): 103 s on 16 vCPUs (AMD EPYC).", "PBEsol single point and bands with spin–orbit coupling in VASP (10 atoms): 489 s on 32 vCPUs (AMD EPYC).", "PBEsol relaxation in VASP (10 atoms): 739 s on 16 vCPUs (AMD EPYC).", "LDA relaxation in VASP, 3 runs (10 atoms): 55 to 1,186 s each on 8 vCPUs (AMD EPYC, Intel Xeon).", "LDA single point and bands in VASP (10 atoms): 126 s on 16 vCPUs (AMD EPYC).", "LDA relaxation in VASP (10 atoms): 1,149 s on 16 vCPUs (AMD EPYC).", "HSE06 single point in VASP (10 atoms): 215 s on 32 vCPUs (Intel Xeon).", "r²SCAN+rVV10 single points with spin in VASP (10 atoms): 336 s on 16 vCPUs (Intel Xeon).", "a search for other forms with the learned potential PET-MAD (20 atoms): 140 s on 16 vCPUs (AMD EPYC)."]}